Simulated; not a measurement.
{"formula": "GaTiVO6", "space_group": "P4_2nm", "property": "phonon spectrum", "method": {"name": "harmonic phonons by finite displacements in r²SCAN", "program": "Our DFT code for the forces and phonopy 4.13 for the interpolation, with our own scripts for the force constants and sums", "known_error": "In our tests of r²SCAN, 11 of 136 crystals with a measured structure had an imaginary mode, and in 7 crystals whose lowest mode was at 20i to 73i cm⁻¹, VASP's lay within 9 cm⁻¹ of it."}, "notes": ["The force constants are from frozen waves at 6 distinct wavevectors, on a superlattice that is at least 9 Å across.", "The LO–TO splitting is from Born charges and ε∞ found by perturbation theory in our DFT code with r²SCAN.", "The zone's boundary is listed only where a wave doubles the cell.", "The dispersion's lines are in the reciprocal axes of the conventional cell, and run from Γ up to the wave that doubles the primitive cell. A point with * is interpolated, which is least sure for the lowest branches, and can make a real mode imaginary. At ζ = 0 the longitudinal modes have their shift for that direction. On a superlattice under 10 Å across, a low mode with * can be off by half or more, as one was in our test of HfVGe.", "A negative frequency is an imaginary one.", "The remaining notes are on the crystal's structure and ground state.", "The gap in r²SCAN is typically 20 to 30% too narrow, by our tests."], "caution": "Some of these results are doubtful; see the notes after them.", "values": {"has_imaginary_modes": true, "most_imaginary_frequency_cm-1": -219, "most_imaginary_at": "Z", "highest_frequency_cm-1": 826, "optical_frequencies_at_gamma_cm-1": [-200, -200, -132, -132, 134, 134, 144, 155, 218, 218, 218, 221, 234, 234, 249, 301, 301, 310, 321, 330, 330, 347, 367, 371, 371, 392, 398, 398, 407, 407, 416, 434, 434, 452, 454, 487, 487, 503, 523, 530, 535, 535, 561, 594, 616, 616, 672, 714, 782, 794, 826], "frequencies_at_zone_boundary_cm-1": {"Z": [-219, -219, -95, -95, 95, 95, 124, 124, 167, 167, 181, 181, 191, 191, 221, 221, 236, 236, 313, 313, 316, 316, 341, 341, 369, 369, 389, 389, 400, 400, 414, 414, 434, 434, 441, 441, 479, 479, 491, 491, 527, 527, 530, 530, 572, 572, 616, 616, 667, 667, 782, 782, 814, 814], "A": [-203, -203, -115, -115, 120, 120, 187, 187, 207, 212, 212, 220, 231, 241, 245, 245, 257, 257, 278, 289, 307, 312, 318, 318, 349, 350, 350, 351, 360, 368, 403, 406, 406, 427, 427, 428, 443, 444, 444, 452, 490, 508, 508, 528, 561, 561, 633, 633, 670, 713, 754, 773, 785, 814], "M": [-198, -198, -110, -110, 122, 122, 123, 123, 181, 181, 208, 208, 235, 235, 279, 279, 284, 284, 309, 309, 321, 321, 330, 330, 336, 336, 343, 343, 356, 356, 379, 379, 396, 396, 423, 423, 442, 442, 476, 476, 484, 484, 519, 519, 564, 564, 637, 637, 689, 689, 767, 767, 800, 800], "X": [-127, -127, 114, 114, 149, 149, 154, 154, 173, 173, 194, 194, 242, 242, 249, 249, 266, 266, 272, 272, 294, 294, 320, 320, 341, 341, 377, 377, 398, 398, 404, 404, 419, 419, 438, 438, 450, 450, 488, 488, 512, 512, 541, 541, 586, 586, 648, 648, 696, 696, 752, 752, 813, 813], "R": [-126, -126, 48, 48, 128, 128, 166, 166, 205, 205, 212, 212, 232, 232, 255, 255, 263, 263, 282, 282, 297, 297, 319, 319, 335, 335, 347, 347, 392, 392, 404, 404, 416, 416, 444, 444, 462, 462, 501, 501, 517, 517, 536, 536, 587, 587, 642, 642, 694, 694, 760, 760, 804, 804]}, "dispersion_cm-1": {"(ζ, 0, 0)": {"ζ = 0": [-200, -200, -132, 0, 0, 0, 133, 134, 144, 155, 216, 218, 218, 221, 229, 234, 249, 301, 301, 310, 321, 330, 330, 347, 367, 370, 371, 392, 397, 398, 402, 407, 416, 429, 434, 450, 452, 454, 487, 503, 517, 523, 530, 535, 561, 581, 594, 616, 672, 714, 782, 788, 794, 826], "ζ = 1/4*": [-174, -134, 48, 73, 111, 120, 122, 131, 154, 175, 184, 205, 214, 224, 237, 244, 249, 273, 278, 306, 311, 323, 333, 343, 360, 364, 378, 383, 390, 392, 402, 414, 423, 424, 439, 441, 443, 449, 489, 489, 507, 516, 536, 538, 579, 590, 613, 633, 690, 702, 761, 780, 800, 821], "ζ = 1/2": [-127, -127, 114, 114, 149, 149, 154, 154, 173, 173, 194, 194, 242, 242, 249, 249, 266, 266, 272, 272, 294, 294, 320, 320, 341, 341, 377, 377, 398, 398, 404, 404, 419, 419, 438, 438, 450, 450, 488, 488, 512, 512, 541, 541, 586, 586, 648, 648, 696, 696, 752, 752, 813, 813]}, "(ζ, ζ, 0)": {"ζ = 0": [-200, -200, -132, 0, 0, 0, 133, 134, 144, 155, 216, 218, 218, 221, 229, 234, 249, 301, 301, 310, 321, 330, 330, 347, 367, 370, 371, 392, 397, 398, 402, 407, 416, 429, 434, 450, 452, 454, 487, 503, 517, 523, 530, 535, 561, 581, 594, 616, 672, 714, 782, 788, 794, 826], "ζ = 1/4*": [-184, -130, -62, 98, 108, 133, 139, 153, 160, 166, 211, 212, 219, 228, 239, 246, 262, 271, 281, 299, 308, 312, 318, 341, 346, 360, 366, 383, 387, 392, 392, 402, 411, 422, 430, 433, 438, 466, 472, 476, 490, 513, 530, 553, 576, 579, 626, 626, 689, 696, 758, 786, 807, 815], "ζ = 1/2": [-198, -198, -110, -110, 122, 122, 123, 123, 181, 181, 208, 208, 235, 235, 279, 279, 284, 284, 309, 309, 321, 321, 330, 330, 336, 336, 343, 343, 356, 356, 379, 379, 396, 396, 423, 423, 442, 442, 476, 476, 484, 484, 519, 519, 564, 564, 637, 637, 689, 689, 767, 767, 800, 800]}, "(0, 0, ζ)": {"ζ = 0": [-200, -200, -132, -132, 0, 0, 0, 134, 134, 144, 155, 218, 218, 218, 234, 234, 249, 301, 301, 310, 321, 330, 330, 347, 367, 371, 371, 391, 398, 398, 407, 407, 416, 434, 434, 452, 454, 487, 487, 503, 523, 527, 535, 535, 561, 583, 616, 616, 667, 672, 782, 787, 797, 826], "ζ = 1/4*": [-211, -211, -110, -110, 54, 54, 94, 130, 130, 150, 179, 194, 207, 207, 227, 227, 262, 277, 292, 307, 307, 336, 336, 350, 369, 369, 377, 394, 394, 400, 410, 410, 426, 435, 435, 450, 461, 489, 489, 496, 525, 528, 533, 533, 564, 580, 616, 616, 666, 670, 782, 784, 804, 823], "ζ = 1/2": [-219, -219, -95, -95, 95, 95, 124, 124, 167, 167, 181, 181, 191, 191, 221, 221, 236, 236, 313, 313, 316, 316, 341, 341, 369, 369, 389, 389, 400, 400, 414, 414, 434, 434, 441, 441, 479, 479, 491, 491, 527, 527, 530, 530, 572, 572, 616, 616, 667, 667, 782, 782, 814, 814]}}, "density_of_states": {"bin_width_cm-1": 50, "percent_of_modes": [0, 2, 6, 7, 9, 9, 10, 9, 11, 7, 6, 4, 4, 2, 1, 4, 3], "percent_imaginary": 4.8}, "mean_frequency_cm-1": null, "zero_point_energy_meV_per_atom": null, "vibrational_entropy_J_per_K_mol_atoms": null, "isochoric_heat_capacity_J_per_K_mol_atoms": null}, "structure": {"cell": {"a": 4.55, "c": 8.7}, "sites": [["Ga", "2a", 0, 0, 0], ["Ti", "2a", 0, 0, 0.3289], ["V", "2a", 0, 0, 0.6629], ["O", "4c", 0.1918, 0.1918, 0.5131], ["O", "4c", 0.1948, 0.1948, 0.8301], ["O", "4c", 0.2033, 0.2033, 0.1718]], "relaxed_in": "r²SCAN", "starting_structure": "a calculated one from the Alexandria database"}, "ground_state": {"method": "r²SCAN", "program": "our DFT code", "energy_above_hull_meV_per_atom": 78, "magnetic_order": "none"}, "notes_on_the_results": {"notes": ["There are imaginary modes at 6 of the 6 wavevectors that were calculated. The lowest calculated mode is 219i cm⁻¹ at Z. It has 40% of its kinetic energy on V, 32% on Ti and 24% on O, and moves the atoms mostly perpendicular to c. So the crystal would distort at 0 K, unless zero-point motion prevents it. Heat can make such a structure stable, which harmonic phonons can't show.", "The optical frequencies at Γ are without the shift of the longitudinal modes, which takes none above the highest.", "The sums over the modes don't count as values, since they need every mode to be real. With every imaginary mode, which is 4.8% of all, taken as a real one of the same size, the sums over the zone give a mean frequency of 383 cm⁻¹, a zero-point energy of 71.3 meV per atom, and at 298 K an entropy of 17.1 and a heat capacity of 18.5 J/(K·mol of atoms). The lowest gap in the spectrum runs from 648 to 665 cm⁻¹."]}, "run_times": {"this_property": ["Our DFT code, r²SCAN single point (18 atoms, 128 k-points): 15 s on 4 vCPUs (AMD EPYC).", "Our DFT code, r²SCAN single point, 74 runs: from 8 s (18 atoms, 128 k-points) to 37 s (36 atoms, 64 k-points) on 16 vCPUs (AMD EPYC), summing to 25 min.", "Our DFT code, r²SCAN DFPT permittivity and Born charges with their ground state (18 atoms, 128 k-points, further k-points of its own for the field's response): 17 s on 16 vCPUs (AMD EPYC).", "phonopy, phonon spectrum and thermal properties from given force constants (18 atoms): 6 s on 4 vCPUs (Intel Xeon).", "phonopy, phonon density of states from given force constants (18 atoms): 2 s on 4 vCPUs (Intel Xeon).", "phonopy, phonon dispersion from given force constants (18 atoms): 2 s on 4 vCPUs (Intel Xeon).", "Together these used 6.9 vCPU-hours."]}}